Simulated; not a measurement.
{"formula": "Bi2Ge2Se5", "space_group": "P-3m1", "property": "band gap under pressure", "method": {"name": "r²SCAN+rVV10, from cells of slightly less and more volume with the shape and atoms relaxed, at 0 K", "program": "dft", "known_error": "In our tests of r²SCAN on nine mostly stiff crystals without moments, the gap's dE/d ln V was on average 1.0 eV from the measured one and its dE/dP 7 meV per GPa, though a soft crystal's error per GPa can be many times that."}, "notes": ["Its molecules, chains or layers are only weakly bound to one another, so the modulus, and any slope per GPa, is rough.", "The remaining notes are on the crystal's structure and ground state.", "The ground state's two gaps alone don't show whether spin–orbit coupling has inverted the bands.", "Without spin–orbit coupling, the gap in r²SCAN+rVV10 of a compound of Pb, Bi or Po can be far wider than the real one, as it is in PbTe and Bi₂Te₃.", "With spin–orbit coupling a gap in r²SCAN+rVV10 is usually too narrow, unless the bands are inverted, so it needn't be nearer the real one than the gap without."], "caution": "Some of these results are doubtful; see the notes after them.", "structure": {"cell": {"a": 4.061, "c": 16.313}, "sites": [["Bi", "2c", 0, 0, 0.3151], ["Ge", "2d", "1/3", "2/3", 0.0974], ["Se", "1a", 0, 0, 0], ["Se", "2d", "1/3", "2/3", 0.4128], ["Se", "2d", "1/3", "2/3", 0.8072]], "relaxed_in": "r²SCAN+rVV10", "starting_structure": "a calculated one, made by putting other elements into a structure from the Materials Project or the Crystallography Open Database and relaxing it with the learned potential PET-OMat"}, "values": {"gap_slope_with_pressure_meV_per_GPa": -128, "gap_slope_with_log_volume_eV": 4.88, "least_direct_gap_slope_with_log_volume_eV": 4.88, "hydrostatic_bulk_modulus_GPa": 38.2}, "ground_state": {"method": "r²SCAN+rVV10", "program": "dft", "energy_above_hull_meV_per_atom": 41, "band_gap_eV": 0.6, "band_gap_with_spin_orbit_eV": 0.23, "magnetic_order": "none"}, "notes_on_the_results": {"notes": ["With 2% less and more volume (steps of 0.02 in ln V), and the shape and atoms relaxed, the pressure changes by +0.86 and −0.67 GPa, which is a bulk modulus of 38.2 GPa. Each 1% of volume changes a by 0.20% and c by 0.60%.", "The r²SCAN+rVV10 gap changes by −101 meV when squeezed and by +94 meV when stretched, so dE/d ln V is 4.88 eV and dE/dP is −127.7 meV per GPa.", "The gap stays direct, so the least direct gap has nearly the same slope.", "Spin–orbit coupling more than halves the gap in r²SCAN+rVV10, so these values, which leave it out, may be far off."]}, "run_times": {"this_property": ["r²SCAN+rVV10 relaxation in a fixed cell, 5 runs (9 atoms, 225 k-points): from 6 s (1 step) to 14 s (5 steps) on 16 vCPUs (AMD EPYC), summing to 54 s.", "r²SCAN+rVV10 single point with band energies, 3 runs (9 atoms, 144 k-points, bands at 26 k-points): 12 to 13 s each on 4 vCPUs (AMD EPYC), summing to 37 s.", "Together these used 17 vCPU-minutes."]}}